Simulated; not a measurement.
{"formula": "CaCoF6", "space_group": "R-3", "property": "magnetic ground state among collinear orders", "method": {"name": "r²SCAN+U (U = 2.3 eV on Co)", "program": "dft", "known_error": "On oxides and halides with a U in our tests, it told rightly whether a magnet has a net moment or is an antiferromagnet in 158 of 184, missed measured ordered moments by 0.3 μB on average, and gave an order to 10 of 11 that really have none. Its competing phases and elements may have used one too. Put on one zero, their energies agreed within 0.13 meV per atom in nine of ten, but about one magnetic run in fifty ended in another state."}, "notes": ["The moments are spins alone, and a site's is that within a sphere whose radius is about 0.4 of its atom's shortest bond.", "In our tests on five chlorides and bromides, the gap in r²SCAN with a U was up to 1.5 eV too narrow. We have tested no fluoride, whose gap may be several eV too narrow."], "caution": "Some of these results are doubtful; see the notes after them.", "values": {"magnetic_order": "ferromagnetic", "kind_of_order_is_decided_in_this_method": false, "net_moment_μB_per_formula_unit": 1.0, "magnetisation_T": 0.11, "site_moments_μB": {"Co": 0.89}, "list_of_orders": [{"order": "spins opposed in 2/3 of the Co–Co pairs at 5.10 Å and 1/3 at 5.50 Å", "energy_meV_per_magnetic_atom": -0.1}, {"order": "spins opposed in 2/3 of the Co–Co pairs at 5.10 Å and 2/3 at 5.50 Å", "energy_meV_per_magnetic_atom": -0.1}, {"order": "parallel spins", "energy_meV_per_magnetic_atom": 0}, {"order": "spins opposed in none of the Co–Co pairs at 5.10 Å and all at 5.50 Å", "energy_meV_per_magnetic_atom": 0.0}]}, "structure": {"cell": {"a": 5.105, "c": 13.934}, "sites": [["Ca", "3a", 0, 0, 0], ["Co", "3b", 0, 0, 0.5], ["F", "18f", -0.0097, 0.2807, 0.5737]], "relaxed_in": "r²SCAN+U (U = 2.3 eV on Co)", "starting_structure": "a calculated one from the Materials Project"}, "ground_state": {"method": "r²SCAN+U", "program": "dft", "energy_above_hull_meV_per_atom": 0}, "notes_on_the_results": {"notes": ["By their coarse meshes of k-points, the list's energies can be several meV off.", "The lowest orders that were compared lie within 1 meV per magnetic atom of each other, so in this method the crystal would order only below about 10 K, if at all, unless other pairs of spins couple more strongly.", "The magnetic order is undecided, since the lowest states are too close to rank with confidence. One of them has opposed spins and no net moment, and the values are for another.", "No state is clearly lower than this one, of those found from nine collinear starts. The list's distances and energies, per Co, are from rougher runs with fewer k-points, on the structure relaxed from parallel spins. With the full k-points, and relaxed only where that promised a gain, the best other state lies 0.1 meV per Co lower. That is so slight that parallel spins are shown by convention. The gap depends on the order: in r²SCAN+U and on the same k-points, another state, with opposed spins and no net moment, has a gap that is 0.14 eV wider. The list leaves out the state without moments, which lies at +813.", "The electrons with a U may settle in several states, and this is the lowest that a search found in this cell. With parallel spins, the high-spin state, with moments of up to 3.4 μB, lies 48 meV per atom higher."]}}